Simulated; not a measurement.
{"series": "Al(CH3)2* + MoF6* → Al(CH3)2F* + MoF5*, on the clean faces of conductors", "what_changes": "the face", "about": "These values are gathered from the members' own records, and the series may have further members that aren't given here. A pair of members is compared in the methods that have both. The methods disagree on it if two put it in opposite orders, each by more than any stated margin, and it's otherwise too close to tell if one is within that margin. Signs are counted likewise. A percentage is null where the mean size is within the margin. Agreement between methods doesn't show that they're right.", "quantities": [{"quantity": "the reaction's energy, in eV", "methods_and_checks": ["Plane-wave PAW DFT. rev-vdW-DF2 made the structures and vibrations, from starts that learned potentials proposed, and r²SCAN+rVV10, optB88-vdW and RPBE are single points on those structures. optB88-vdW is close kin to rev-vdW-DF2, so their agreement shows little, and RPBE has no dispersion, so it binds large fragments too weakly. A star marks what is adsorbed. Each fragment is alone in its cell on a clean face, where a film that grows is crowded and rough. Energies are electronic, with no zero-point energy unless they say so. Against 9 binding energies of H, O and small molecules on Ru, Rh and Ir, derived from measurements, the mean absolute error was 0.33 eV (29% of the mean size) in rev-vdW-DF2, 0.49 (43%) in r²SCAN+rVV10, 0.33 (29%) in optB88-vdW and 0.29 (25%) in RPBE. In rev-vdW-DF2, all of them were too strong. RPBE's error is mostly that of NH₃ and two alkanes, which it binds too weakly or not at all. In rev-vdW-DF2, 7 differences between them of over 0.2 eV (0.61 on average) were 25% off, and 100% had the right sign. So rev-vdW-DF2 missed our pass mark (0.2 eV and 25%, with differences under 50% off and 85% right in sign). Trends between faces are barely tested. No measured case had a halogen, a precursor or a large ligand, or was on Mo or a compound. In all 26 whole reactions that were checked against tabulated enthalpies (of metal halides, carbonyls and RuO₄), all four methods put the way from the gaseous precursor to the film too far uphill, by a mean 1.6 to 1.9 eV a molecule (47% to 57% of the mean size). Their spread doesn't show this error, and how it's shared among the steps is unknown."], "members": [{"member": "Mo(110)", "note": "MoF6* is taken as it lands from the gas, with no full bond from its Mo to the slab. A form with one may be much lower, and may be the one in which it lands on another face. Al(CH3)2F* has a pose 0.16 eV lower in rev-vdW-DF2 that counts as broken, though its Al–C distance is only 2.73 Å, so its energy depends on where a bond is taken to end.", "rev-vdW-DF2": -2.28, "r²SCAN+rVV10": -2.3, "optB88-vdW": -2.25, "RPBE": -2.04}, {"member": "Mo(111)", "note": "MoF6* is taken as it lands from the gas, with no full bond from its Mo to the slab. A form with one may be much lower, and may be the one in which it lands on another face.", "rev-vdW-DF2": -2.92, "r²SCAN+rVV10": -3.12, "optB88-vdW": -2.79, "RPBE": -2.12}], "agreement": {"margin": 0.05, "all methods but RPBE": {"on_each_member's_sign": {"agree": 2, "disagree": 0}, "on_each_pair's_order": {"agree": 1, "disagree": 0}}, "all methods": {"on_each_member's_sign": {"agree": 2, "disagree": 0}, "on_each_pair's_order": {"agree": 1, "disagree": 0}}, "r²SCAN+rVV10 against rev-vdW-DF2": {"on_each_member's_sign": {"agree": 2, "disagree": 0}, "on_each_pair's_order": {"agree": 1, "disagree": 0}, "mean_difference": -0.11, "mean_absolute_difference_as_percent_of_the_mean_size": 4.2, "mean_absolute_difference_in_changes_between_members_as_percent_of_their_mean_size": 28.1}, "optB88-vdW against rev-vdW-DF2": {"on_each_member's_sign": {"agree": 2, "disagree": 0}, "on_each_pair's_order": {"agree": 1, "disagree": 0}, "mean_difference": 0.08, "mean_absolute_difference_as_percent_of_the_mean_size": 3.1, "mean_absolute_difference_in_changes_between_members_as_percent_of_their_mean_size": 15.6}, "RPBE against rev-vdW-DF2": {"on_each_member's_sign": {"agree": 2, "disagree": 0}, "on_each_pair's_order": {"agree": 1, "disagree": 0}, "mean_difference": 0.52, "mean_absolute_difference_as_percent_of_the_mean_size": 20.0, "mean_absolute_difference_in_changes_between_members_as_percent_of_their_mean_size": 87.5}}}, {"quantity": "the barrier, as the rise from the reactants to the highest of them, the top and the products, in eV", "methods_and_checks": ["Plane-wave PAW DFT. rev-vdW-DF2 made the structures and vibrations, from starts that learned potentials proposed, and r²SCAN+rVV10, optB88-vdW and RPBE are single points on those structures. optB88-vdW is close kin to rev-vdW-DF2, so their agreement shows little, and RPBE has no dispersion, so it binds large fragments too weakly. A star marks what is adsorbed. Each fragment is alone in its cell on a clean face, where a film that grows is crowded and rough. Energies are electronic, with no zero-point energy unless they say so. Against 15 barriers of small molecules on Ru, Rh, Ir and NiAl, derived from measurements (three are those of functionals that match molecular beams, one of them RPBE), the mean absolute error was 0.41 eV (46% of the mean size) in rev-vdW-DF2, 0.50 (55%) in r²SCAN+rVV10, 0.35 (39%) in optB88-vdW and 0.16 (18%) in RPBE. On average rev-vdW-DF2 put the 7 from the gas 0.56 eV (77%) too low, the 5 splittings on the surface 0.29 eV (31%) too low and the 3 recombinations 0.28 eV (22%) too high. In rev-vdW-DF2, 29 differences between them of over 0.2 eV (0.87 on average) were 58% off, and 86% had the right sign. So rev-vdW-DF2 missed our pass mark (0.2 eV and 25%, with differences under 50% off and 85% right in sign). RPBE met it. Trends between faces are barely tested. No measured case had a halogen, a precursor or a large ligand, or was on Mo or a silicide. In all 26 whole reactions that were checked against tabulated enthalpies (of metal halides, carbonyls and RuO₄), all four methods put the way from the gaseous precursor to the film too far uphill, by a mean 1.6 to 1.9 eV a molecule (47% to 57% of the mean size). Their spread doesn't show this error, and how it's shared among the steps is unknown."], "members": [{"member": "Mo(110)", "note": "On the lowest proposed path DFT couldn't converge this step's saddle, so the barrier is only an estimate, which may be too high or too low. MoF6* is taken as it lands from the gas, with no full bond from its Mo to the slab. A form with one may be much lower, and may be the one in which it lands on another face. Al(CH3)2F* has a pose 0.16 eV lower in rev-vdW-DF2 that counts as broken, though its Al–C distance is only 2.73 Å, so its energy depends on where a bond is taken to end. ", "rev-vdW-DF2": 0.0, "r²SCAN+rVV10": 0.0, "optB88-vdW": 0.0, "RPBE": 0.0}, {"member": "Mo(111)", "note": "MoF6* is taken as it lands from the gas, with no full bond from its Mo to the slab. A form with one may be much lower, and may be the one in which it lands on another face. The minimum just before the top, with the reactants side by side, lies 1.15 eV below them apart, so the barrier from there is that much higher.", "rev-vdW-DF2": 0.0, "r²SCAN+rVV10": 0.0, "optB88-vdW": 0.0, "RPBE": 0.0}], "agreement": {"margin": 0.05, "all methods but RPBE": {"on_each_member's_sign": {"agree": 0, "disagree": 0, "too_close_to_tell": 2}, "on_each_pair's_order": {"agree": 0, "disagree": 0, "too_close_to_tell": 1}}, "all methods": {"on_each_member's_sign": {"agree": 0, "disagree": 0, "too_close_to_tell": 2}, "on_each_pair's_order": {"agree": 0, "disagree": 0, "too_close_to_tell": 1}}, "r²SCAN+rVV10 against rev-vdW-DF2": {"on_each_member's_sign": {"agree": 0, "disagree": 0, "too_close_to_tell": 2}, "on_each_pair's_order": {"agree": 0, "disagree": 0, "too_close_to_tell": 1}, "mean_difference": 0.0, "mean_absolute_difference_as_percent_of_the_mean_size": null, "mean_absolute_difference_in_changes_between_members_as_percent_of_their_mean_size": null}, "optB88-vdW against rev-vdW-DF2": {"on_each_member's_sign": {"agree": 0, "disagree": 0, "too_close_to_tell": 2}, "on_each_pair's_order": {"agree": 0, "disagree": 0, "too_close_to_tell": 1}, "mean_difference": 0.0, "mean_absolute_difference_as_percent_of_the_mean_size": null, "mean_absolute_difference_in_changes_between_members_as_percent_of_their_mean_size": null}, "RPBE against rev-vdW-DF2": {"on_each_member's_sign": {"agree": 0, "disagree": 0, "too_close_to_tell": 2}, "on_each_pair's_order": {"agree": 0, "disagree": 0, "too_close_to_tell": 1}, "mean_difference": 0.0, "mean_absolute_difference_as_percent_of_the_mean_size": null, "mean_absolute_difference_in_changes_between_members_as_percent_of_their_mean_size": null}}}]}